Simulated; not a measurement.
{"formula": "Ba2TiSe4", "space_group": "P2_1/m", "property": "surface energy and band edges", "of": {"face": "(0 0 1)", "termination": "Ba, with Se at 0.50 Å beneath it as cut"}, "method": {"name": "r²SCAN+rVV10 on a slab, with HSE06 for the band edges that are marked so", "program": "dft", "known_error": "In our tests on ten faces, ionisation energies were on average 0.4 eV off in HSE06 and 0.8 in r²SCAN, and up to 1.1 and 1.7 too low (MgO), and seven faces' affinities 0.3 and 0.4 eV off on average, and up to 0.9 and 1.2; the surface energy is untested."}, "notes": ["The band edges are the crystal's own, and leave out the face's states in the gap.", "The cut breaks 12.1 Ba–Se (3.28 to 3.38 Å) bonds per nm², for the two new faces together.", "The slab is bare and stoichiometric. A learned potential (PET-OMat) chose its cut and starting positions, from which r²SCAN+rVV10 relaxed it, with its middle held. A reconstruction may have been missed.", "The remaining notes are on the crystal's structure and ground state.", "The gap in r²SCAN+rVV10 is typically 20 to 30% too narrow, by our tests."], "structure": {"cell": {"a": 7.06, "b": 7.023, "c": 9.27, "beta": 109.28}, "sites": [["Ba", "2e", 0.2087, 0.25, 0.0408], ["Ba", "2e", 0.2935, 0.25, 0.5792], ["Ti", "2e", 0.791, 0.25, 0.2096], ["Se", "2e", 0.5793, 0.25, 0.3633], ["Se", "2e", 0.6269, 0.25, 0.9398], ["Se", "4f", 0.0157, 0.5088, 0.2754]], "relaxed_in": "r²SCAN+rVV10", "starting_structure": "a calculated one from the Alexandria database", "slab": {"atoms": 42, "thickness_A": 26.3, "surface_cell": {"a": 7.02, "b": 7.06, "gamma": 90.0}}}, "values": {"surface_energy_J_per_m2": 0.5, "ionisation_energy_eV": 4.4, "electron_affinity_eV": 2.24, "ionisation_energy_hse06_eV": 4.65, "electron_affinity_hse06_eV": 1.95, "gap_at_face_eV": 2.03, "filled_surface_states_above_valence_top_eV": 0.13, "tensile_surface_stress_averaged_over_directions_N_per_m": 0.3, "outer_atoms_move_out_from_slab_middle_A": {"Ba": -0.34}}, "ground_state": {"method": "r²SCAN+rVV10", "program": "dft", "energy_above_hull_meV_per_atom": 0, "magnetic_order": "none"}, "run_times": {"this_property": ["The learned potential PET-OMat, first guess at the structure, which DFT may not use (14 atoms): 8 s on 4 vCPUs (AMD EPYC).", "The learned potential PET-OMat, screening and relaxations of candidate slabs, 3 runs (at most 128 atoms): from 28 s (1 face) to 4.0 min (13 faces) on 16 vCPUs (Intel Xeon), summing to 5.4 min.", "r²SCAN+rVV10 relaxation in a fixed cell, 6 runs (cell with vacuum): from 16 s (28 atoms, 9 k-points, 4 steps) to 33 s (42 atoms, 6 k-points, 4 steps) on 16 vCPUs (AMD EPYC), summing to 2.3 min.", "r²SCAN+rVV10 single point, 7 runs (cell with vacuum): from 11 s (28 atoms, 9 k-points) to 50 s (42 atoms, 9 k-points) on 16 vCPUs, summing to 2.4 min.", "r²SCAN+rVV10 single point, 5 runs: from 13 s (14 atoms, 3×3×3 k-mesh) to 31 s (28 atoms, 4 k-points, cell with vacuum) on 4 vCPUs (AMD EPYC), summing to 1.9 min.", "r²SCAN+rVV10 single point with band energies, 3 runs (42 atoms, 9 k-points, cell with vacuum): from 47 s (bands at 14 k-points) to 57 s (bands at 17 k-points) on 16 vCPUs (AMD EPYC), summing to 2.6 min.", "r²SCAN+rVV10 single point with band energies, 2 runs (14 atoms, bands at 1 k-point): 16 s (24 k-points) and 19 s (3×3×3 k-mesh) on 4 vCPUs (AMD EPYC).", "HSE06 single point with band energies (14 atoms, 24 k-points, bands at 3 k-points): 24 s on 16 vCPUs (AMD EPYC).", "HSE06 single point, 3 runs (28 atoms, 4 k-points, cell with vacuum): 38 to 61 s each on 16 vCPUs (AMD EPYC), summing to 2.5 min.", "Together these used 4.3 vCPU-hours.", "These runs were for 3 cuts of its faces together."]}}